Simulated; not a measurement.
{"formula": "La8PdZn2", "space_group": "C2/m", "property": "relaxed structure and formation energy", "method": {"name": "r²SCAN", "program": "dft", "known_error": "On alloys and other crystals with few anions or none in our tests, it missed measured formation enthalpies by 0.05 eV per atom and volumes by 1.5% on average. Its competing phases and elements may have used any of our builds. Put on one zero, their energies agreed within 0.13 meV per atom in nine of ten, but about one magnetic run in fifty ended in another state."}, "notes": ["The hull is built from a list of measured and predicted phases of these elements, in the same method. Most of those were relaxed by a learned potential and then loosely by DFT, which in a few left the potential's cell as it was.", "In our tests the cohesive energies of 22 transition metals missed by 0.4 eV per atom on average, and a compound carries its elements' errors in proportion.", "The states at the Fermi level are averaged over about 0.1 eV.", "A label such as La1 counts that element's sites, in the structure's order.", "The formation energy is relative to double hcp La, fcc Pd (ferromagnetic in r²SCAN, unlike the real metal; the moments lower that metal by about 10 meV per Pd atom) and hcp Zn.", "Our list of phases has no other structure of this formula, so none was compared."], "structure": {"cell": {"a": 18.746, "b": 5.308, "c": 6.92, "beta": 100.76}, "sites": [["La", "4i", 0.0896, 0, 0.4404], ["La", "4i", 0.1595, 0, 0.9504], ["La", "4i", 0.2982, 0, 0.6913], ["La", "4i", 0.4721, 0, 0.2146], ["Pd", "2a", 0, 0, 0], ["Zn", "4i", 0.3052, 0, 0.2563]], "relaxed_in": "r²SCAN", "before_relaxation": {"source": "a calculated one from the Alexandria database", "space_group": "C2/m", "cell": {"a": 18.739, "b": 5.279, "c": 6.992, "beta": 101.37}, "sites": [["La", "4i", 0.0904, 0, 0.4455], ["La", "4i", 0.1593, 0, 0.9577], ["La", "4i", 0.2985, 0, 0.6901], ["La", "4i", 0.4743, 0, 0.2204], ["Pd", "2a", 0, 0, 0], ["Zn", "4i", 0.308, 0, 0.2593]]}}, "values": {"formation_energy_eV_per_atom": -0.263, "energy_above_hull_meV_per_atom": 35, "cohesive_energy_eV_per_atom": 3.76, "band_gap_eV": 0.0, "states_at_fermi_level_per_eV_per_atom": 0.99, "unenhanced_sommerfeld_coefficient_mJ_per_K2_per_mol_of_atoms": 2.33, "density_g_per_cm3": 6.62, "volume_Å3_per_atom": 30.75, "magnetic_order": "none", "dimensions_of_bonding": 3, "is_polar": false, "nearest_neighbours_Å": {"La–Zn": 3.04, "La–Pd": 3.07}, "neighbours": {"La1": "1 Pd at 3.19 Å, 10 La at 3.53 to 3.97 Å and 2 Zn at 3.71 Å", "La2": "1 Pd at 3.07 Å, 3 Zn (1 at 3.13 and 2 at 3.14 Å) and 7 La at 3.42 to 3.86 Å", "La3": "3 Zn (1 at 3.04 and 2 at 3.35 Å) and 8 La at 3.42 to 3.97 Å [1 more Zn at 3.89 Å]", "La4": "2 Pd at 3.13 Å, 1 Zn at 3.20 Å and 8 La at 3.33 to 3.89 Å", "Pd": "8 La (2 at 3.07, 4 at 3.13 and 2 at 3.19 Å) [cube]", "Zn": "9 La at 3.04 to 3.71 Å"}, "lowest_mixture_of_other_formulas": [{"formula": "La7Pd2Zn", "space_group": "P4/mbm", "share_of_atoms": 0.455, "formation_energy_eV_per_atom": -0.437, "structure_is_by_analogy": true}, {"formula": "La2Zn", "space_group": "I4/mmm", "share_of_atoms": 0.409, "formation_energy_eV_per_atom": -0.242, "structure_is_by_analogy": true}, {"formula": "La", "share_of_atoms": 0.136}], "energy_above_that_mixture_meV_per_atom": 35}, "notes_on_the_results": {"notes": ["DFT reaches this structure both by itself and after a learned potential has taken the relaxation's first steps. No distortion of lower symmetry was looked for, except any that an order of spins or orbitals brings, so the crystal may be unstable against one.", "No lower state came from starting with parallel or opposed spins."]}, "run_times": {"relaxation_and_ground_state": ["The learned potential PET-MAD, first guess at the structure, which DFT may not use (11 atoms): 11 s on 4 vCPUs (AMD EPYC).", "r²SCAN single point, 5 runs (11 atoms): from 16 s (120 k-points, light settings) to 44 s (36 k-points, spin-polarised) on 4 vCPUs (AMD EPYC), summing to 2.4 min.", "r²SCAN single point, 18 runs: from 13 s (11 atoms, 280 k-points) to 46 s (22 atoms, 60 k-points, spin-polarised, light settings) on 16 vCPUs (AMD EPYC), summing to 8.0 min.", "r²SCAN relaxation, 4 runs (11 atoms): from 22 s (120 k-points, 7 steps) to 43 s (120 k-points, 8 steps) on 16 vCPUs (AMD EPYC), summing to 2.4 min.", "r²SCAN single point with band energies (11 atoms, 144 k-points, bands at 225 k-points): 17 s on 16 vCPUs (AMD EPYC).", "Together these used 3.0 vCPU-hours."]}}